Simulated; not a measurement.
{"material": "amorphous Fe₆₀Ge₄₀", "nominal_atomic_percent": {"Fe": 60.0, "Ge": 40.0}, "how_its_cells_were_made": "The learned potential PET-OMat-S 1.0 cooled 4 melts of about 100 atoms (starting temperature 1200 to 1300 K) at 9.9 to 28 K/ps, with its pressure corrected to DFT's, to 45% of their starting temperature, and then to 300 K in a few ps. VASP, in r²SCAN at one k-point, with collinear spin from a ferromagnetic start, then relaxed each glass's atoms and volume at 0 K. So fast a quench leaves more disorder than a real glass has, and the composition may really crystallise or unmix.", "cell": "Number 1 of 3. One cell's values scatter about the glass's.", "atoms_in_the_cell": {"Fe": 60, "Ge": 40}, "structure": {"method": "A learned potential's quench, relaxed in r²SCAN by VASP.", "cubic_cell_side_angstrom": 11.04, "positions_angstrom": {"Fe": [[7.64, 10.75, 5.62], [8.0, 4.49, 7.85], [3.48, 3.65, 7.85], [8.18, 2.1, 6.55], [4.62, 5.63, 2.48], [5.38, 1.62, 2.39], [5.95, 4.26, 9.35], [2.85, 5.67, 0.54], [3.67, 3.71, 10.3], [7.39, 10.52, 9.95], [8.43, 6.64, 4.04], [4.43, 4.0, 5.29], [8.92, 6.85, 8.16], [4.47, 8.36, 3.89], [7.49, 4.24, 5.32], [6.3, 7.51, 2.35], [0.78, 0.51, 0.6], [1.11, 8.94, 9.38], [1.99, 7.41, 3.02], [10.19, 4.89, 9.08], [10.28, 3.42, 5.8], [7.56, 5.12, 2.14], [4.17, 1.46, 6.63], [4.88, 7.88, 6.37], [9.13, 1.76, 4.36], [0.3, 0.39, 8.79], [0.32, 7.21, 7.42], [2.49, 9.86, 1.32], [9.84, 8.91, 0.21], [9.79, 4.45, 1.17], [2.49, 4.37, 3.55], [1.04, 5.63, 5.12], [6.4, 6.68, 8.86], [7.46, 2.0, 9.13], [7.75, 2.54, 2.39], [1.5, 7.77, 0.44], [6.06, 6.17, 4.39], [1.36, 2.81, 1.54], [7.57, 8.96, 7.36], [9.36, 10.85, 2.04], [5.28, 5.46, 6.96], [6.29, 1.69, 4.97], [1.78, 6.3, 9.26], [2.73, 0.98, 2.48], [2.09, 3.23, 5.82], [1.91, 7.9, 5.44], [3.57, 10.39, 7.79], [5.99, 3.51, 0.76], [3.51, 8.33, 10.09], [9.33, 8.3, 5.85], [9.89, 9.24, 8.58], [10.82, 1.03, 6.25], [4.96, 10.71, 10.21], [5.81, 8.58, 0.06], [0.47, 0.36, 3.12], [6.16, 0.38, 7.6], [2.82, 5.84, 6.9], [3.8, 1.39, 0.38], [1.97, 0.59, 5.18], [10.45, 2.63, 10.45]], "Ge": [[6.65, 1.21, 0.36], [1.76, 2.25, 10.01], [7.3, 0.26, 3.23], [4.1, 5.87, 9.17], [2.73, 8.09, 7.73], [0.24, 9.21, 2.03], [8.22, 4.07, 10.45], [2.0, 1.46, 7.5], [0.6, 9.69, 6.78], [6.12, 6.01, 0.3], [5.51, 9.05, 8.61], [0.74, 5.44, 2.18], [9.6, 0.29, 10.5], [2.55, 10.7, 10.07], [10.74, 7.59, 3.98], [9.94, 2.59, 8.14], [9.35, 4.21, 3.62], [4.86, 10.39, 1.78], [9.18, 6.89, 1.6], [4.74, 10.35, 5.57], [3.61, 6.23, 4.69], [10.07, 2.07, 1.81], [7.26, 6.68, 6.43], [0.92, 4.57, 7.5], [6.01, 3.11, 7.04], [3.7, 3.44, 1.69], [8.0, 8.14, 9.92], [9.72, 5.73, 6.17], [8.64, 0.11, 7.81], [9.86, 10.35, 4.57], [5.97, 3.8, 3.43], [3.86, 1.92, 4.3], [10.58, 7.1, 9.94], [7.74, 9.25, 1.39], [6.92, 8.65, 4.58], [2.42, 9.78, 3.8], [3.91, 7.71, 1.42], [4.83, 1.89, 9.16], [0.76, 2.59, 4.0], [0.85, 4.6, 10.77]]}}, "density": {"method": "The volume that VASP's r²SCAN gave after the learned potential's quench.", "known_error": "Against 31 measured amorphous metals it was 3% high on average, and its root-mean-square error in a change was 9%.", "g_per_cm3": 7.72}}